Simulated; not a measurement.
{"material": "amorphous SiO₂/largely crystalline HfO₂ with an oxide layer of 75% Sc and 25% Gd", "family": "dipole layers between amorphous silica and largely crystalline hafnia", "design": {"dopant": "Sc", "codopant": "Gd", "share": 25}, "added_cations_1e14_per_cm2": {"Gd": 1.81, "Sc": 5.44}, "method": "Learned potentials made this structure. NEP89 quenched the two films, and PET-MAD relaxed them, and then, with every mass set to 25 u, melted the middle of the stack at 5000 K, held it at 3200 K for 4.5 ps, cooled it to 1400 K in 9 ps and then to 100 K, and relaxed it. r²SCAN in VASP at 420 eV (PAW, Γ point, dipole correction) then relaxed it for up to 12 steps, towards 0.12 eV/Å. Atoms tagged 0 stayed where the potentials put them, and those tagged 2 moved as one body. A threshold shift is the vacuum step of a blank, which is the same stack with a layer of HfO₂, less this stack's. The learned potential is poor for open 4f shells, so it melted Y in place of Gd, and only the DFT relaxation tells the two apart. There Gd is trivalent, with its 4f electrons held in the core, so their levels are left out of the gap. Our DFT code has no PAW file of Eu, Gd or Yb with 4f in the core, so VASP calculated these cells. The undoped ones are our DFT code's.", "check_against_measurements": "This method missed its check: for six elements, differences between mean shifts were 0.32 V off, where 0.25 was allowed and predicting no change gives 0.44. That supports a large change's direction, and not its size. The other quantities are unchecked. Measured with Gd alone, in other stacks: about −0.35 V from a cap of unknown dose, though +0.11 V without the gate's silicon overlayer (Caraveo-Frescas et al., Applied Physics Letters, 2012). Measured with Sc alone, in other stacks: −0.05 V for a whole film of its oxide, with fixed charge taken out (Adachi et al., ECS Transactions 11(4), 157, 2007).", "limits": "There is no silicon channel, gate metal or fixed charge, and the layer was put at the interface by hand. The potentials have no explicit long-range electrostatics. PET-MAD's energies favour large dipoles more than r²SCAN's do, so it probably exaggerates differences between layers. The slab's free faces can set its gap. The melt's height is fixed by an assumed volume for each oxide, which the added thickness mostly repeats.", "note": "This is one small glass. Its step scatters from glass to glass by 0.6 to 1.2 V, depending on the layer, so only the mean of many is a prediction. A state's shares are of its weight inside VASP's PAW spheres, and another division would give other shares.", "zero_of_the_shifts": "The blank only adds HfO₂ to HfO₂, which should shift nothing, yet its vacuum step lies 0.26 ± 0.05 V from that of the stack with no layer, for an unknown cause. So the zero of these shifts is unsure by about that much, and those from the blank were mostly more negative than the measured ones.", "threshold_shift_of_all_cells_V": {"mean": -0.302, "standard_error": 0.073, "cells": 128, "mean_from_the_stack_with_no_layer": -0.037}, "r2SCAN": {"vacuum_step_hafnia_less_silica_eV": -0.867, "slab_gap_eV": 3.82, "highest_filled_state_shares": {"O": 0.93, "Si": 0.0, "Hf": 0.07, "Sc": 0.0, "Gd": 0.0}, "lowest_empty_state_shares": {"O": 0.12, "Si": 0.0, "Hf": 0.64, "Sc": 0.23, "Gd": 0.01}, "threshold_shift_V": -0.773, "largest_force_left_eV_per_angstrom": 0.122, "dopants": {"Gd": {"effective_coordination_number": 6.07, "oxygen_bond_angstrom": 2.309, "share_of_its_oxygens_on_Si": 0.08, "share_of_its_oxygens_on_Hf": 0.85}, "Sc": {"effective_coordination_number": 4.23, "oxygen_bond_angstrom": 2.045, "share_of_its_oxygens_on_Si": 0.25, "share_of_its_oxygens_on_Hf": 0.6}}, "Si_O_Si_bridges": 45, "oxygens_on_one_Si": 6, "O_O_bonds": 0}, "HSE06_on_that_structure": {"slab_gap_eV": 4.877}, "structure_from_the_learned_potentials": {"cell_angstrom": [10.5, 10.5, 29.0], "elements": "O O Si O Si O Si O O O O Si O Si O O Si O O O O O O Si O O O O Si O O O Si Si Si O O Si O O Si O Si O O Si Si O O Si O Si Si O Si Si O O O O O O O O O O O Si O O Si Si O O Hf Hf O O O Hf Hf O O O O Hf Hf O Hf O Hf Hf O O O O O O O Hf Hf O O O O O O O O O Hf Hf O O O Hf Hf O O Hf O Hf O O O O Hf O Hf Hf O Hf Hf O O O O O Hf O Hf O O O O Sc O Sc O Sc O Gd O Sc Sc O O O O Gd O O O Sc", "tags": "00001100111011010101000000110000100001011011001110101111010001100100101011122122111212212221211121221111211112211212122221222111222112221212122111111111111111111111", "positions_angstrom": [[2.664, 7.051, 7.504], [5.564, 3.476, 7.976], [6.219, 0.589, 7.006], [2.446, 10.055, 8.916], [5.302, 4.132, 11.795], [9.619, 10.397, 9.243], [6.163, 3.412, 6.475], [1.375, 8.033, 5.471], [7.102, 7.147, 10.232], [5.256, 5.73, 11.598], [1.587, 3.392, 12.725], [8.824, 4.387, 7.293], [3.133, 6.982, 12.472], [8.346, 4.316, 12.56], [7.292, 1.156, 8.118], [0.586, 5.288, 11.199], [5.41, 6.345, 5.982], [3.809, 7.088, 9.86], [6.736, 7.254, 5.672], [0.972, 9.093, 10.546], [0.376, 8.959, 7.723], [8.032, 5.595, 7.973], [9.531, 3.603, 8.533], [0.558, 3.048, 8.555], [3.46, 4.846, 8.554], [6.916, 9.828, 6.271], [6.874, 3.766, 12.176], [8.04, 1.113, 10.806], [0.179, 8.973, 6.124], [4.008, 6.889, 5.288], [3.392, 2.081, 8.576], [5.607, 4.732, 5.658], [0.592, 3.694, 11.51], [7.649, 8.38, 6.463], [3.836, 6.4, 8.431], [9.908, 4.815, 6.152], [5.872, 1.86, 6.008], [0.466, 9.1, 12.086], [5.21, 6.528, 7.58], [9.602, 6.852, 9.681], [8.382, 0.169, 12.086], [7.77, 8.082, 8.073], [4.313, 7.032, 11.404], [8.593, 5.706, 11.809], [9.162, 8.438, 5.825], [3.307, 0.58, 7.953], [8.12, 6.849, 9.005], [10.267, 7.621, 12.199], [1.389, 9.204, 13.397], [0.934, 4.253, 6.047], [4.724, 3.437, 10.426], [4.21, 3.451, 8.839], [8.02, 0.344, 9.363], [7.658, 9.205, 12.029], [0.722, 9.752, 9.086], [6.691, 8.602, 10.857], [0.987, 2.714, 5.425], [6.87, 9.706, 9.683], [1.383, 4.032, 7.576], [1.86, 5.415, 5.414], [4.829, 0.07, 7.702], [0.983, 2.935, 10.114], [8.039, 0.959, 13.432], [2.594, 0.757, 6.498], [7.766, 3.491, 6.494], [9.565, 3.245, 12.044], [0.278, 0.039, 5.618], [2.464, 6.873, 5.884], [5.243, 8.378, 11.529], [0.528, 1.597, 7.807], [9.917, 6.408, 11.209], [1.073, 1.298, 6.277], [10.482, 6.941, 20.024], [8.811, 4.417, 14.117], [9.328, 5.366, 19.183], [2.419, 8.668, 23.292], [0.949, 8.671, 21.898], [0.568, 5.315, 17.842], [8.92, 8.679, 21.691], [2.421, 1.666, 23.291], [7.148, 8.61, 19.997], [2.274, 9.84, 19.472], [7.633, 0.106, 20.114], [1.273, 10.419, 23.712], [7.342, 1.422, 17.973], [2.42, 5.164, 23.289], [10.337, 3.417, 22.176], [3.289, 2.652, 15.727], [7.674, 5.169, 23.276], [3.718, 6.917, 23.662], [5.083, 6.918, 22.186], [6.061, 1.384, 19.492], [3.717, 10.417, 23.667], [5.222, 3.207, 19.884], [2.15, 2.95, 18.206], [5.929, 3.797, 17.181], [8.92, 1.668, 21.694], [10.426, 0.803, 15.197], [0.952, 5.167, 21.893], [5.081, 10.418, 22.188], [1.796, 4.644, 19.155], [4.395, 3.759, 13.092], [5.225, 10.107, 20.082], [5.518, 0.108, 15.284], [3.666, 8.672, 21.706], [2.157, 0.195, 16.473], [0.72, 3.406, 15.301], [0.123, 3.926, 19.987], [3.745, 5.028, 18.185], [6.195, 8.669, 21.892], [5.084, 3.417, 22.186], [4.131, 3.053, 17.489], [7.87, 4.032, 19.096], [6.198, 1.666, 21.899], [2.883, 5.649, 15.279], [10.339, 6.918, 22.174], [0.77, 8.639, 19.179], [8.97, 6.921, 23.644], [6.527, 10.416, 23.71], [7.672, 8.67, 23.278], [8.923, 5.17, 21.691], [1.086, 1.845, 16.615], [1.273, 3.418, 23.712], [8.969, 10.421, 23.654], [3.669, 1.665, 21.705], [10.204, 10.139, 20.017], [4.056, 10.161, 16.459], [8.398, 8.977, 15.546], [7.675, 1.667, 23.282], [10.335, 10.421, 22.179], [3.718, 3.414, 23.662], [3.797, 8.686, 19.596], [8.99, 0.238, 18.538], [6.198, 5.169, 21.892], [6.528, 3.422, 23.707], [1.276, 6.916, 23.707], [5.33, 7.241, 20.066], [8.968, 3.42, 23.647], [2.826, 3.898, 14.25], [3.669, 5.164, 21.705], [3.829, 6.832, 16.955], [0.951, 1.669, 21.897], [6.529, 6.92, 23.705], [5.793, 6.608, 17.06], [2.53, 7.291, 18.64], [7.611, 7.486, 16.962], [4.634, 1.163, 17.955], [9.539, 2.313, 14.222], [8.644, 5.669, 17.05], [2.315, 7.554, 14.144], [10.002, 1.808, 17.796], [10.314, 5.417, 15.687], [10.286, 9.254, 17.566], [7.803, 3.234, 17.202], [7.414, 0.311, 15.251], [7.6, 9.13, 18.104], [9.971, 10.376, 12.203], [8.137, 2.201, 15.573], [3.484, 8.304, 15.563], [5.997, 5.224, 19.092], [7.803, 6.818, 19.286], [4.574, 8.751, 17.764], [0.556, 7.351, 15.218], [10.416, 9.272, 15.493]]}, "structure_after_r2SCAN": {"cell_angstrom": [10.5, 10.5, 29.0], "elements": "O O Si O Si O Si O O O O Si O Si O O Si O O O O O O Si O O O O Si O O O Si Si Si O O Si O O Si O Si O O Si Si O O Si O Si Si O Si Si O O O O O O O O O O O Si O O Si Si O O Hf Hf O O O Hf Hf O O O O Hf Hf O Hf O Hf Hf O O O O O O O Hf Hf O O O O O O O O O Hf Hf O O O Hf Hf O O Hf O Hf O O O O Hf O Hf Hf O Hf Hf O O O O O Hf O Hf O O O O Sc O Sc O Sc O Gd O Sc Sc O O O O Gd O O O Sc", "tags": "00001100111011010101000000110000100001011011001110101111010001100100101011122122111212212221211121221111211112211212122221222111222112221212122111111111111111111111", "positions_angstrom": [[2.664, 7.051, 7.504], [5.564, 3.476, 7.976], [6.219, 0.589, 7.006], [2.446, 10.055, 8.916], [5.233, 4.108, 11.815], [9.614, 10.395, 9.238], [6.163, 3.412, 6.475], [1.375, 8.033, 5.471], [7.055, 7.123, 10.21], [5.188, 5.71, 11.628], [1.489, 3.317, 12.739], [8.824, 4.387, 7.293], [3.043, 6.993, 12.387], [8.3, 4.268, 12.519], [7.292, 1.156, 8.118], [0.548, 5.262, 11.222], [5.41, 6.345, 5.982], [3.826, 7.112, 9.84], [6.736, 7.254, 5.672], [0.962, 9.104, 10.555], [0.376, 8.959, 7.723], [8.032, 5.595, 7.973], [9.531, 3.603, 8.533], [0.558, 3.048, 8.555], [3.46, 4.846, 8.554], [6.916, 9.828, 6.271], [6.807, 3.75, 12.181], [8.009, 1.086, 10.804], [0.179, 8.973, 6.124], [4.008, 6.889, 5.288], [3.392, 2.081, 8.576], [5.607, 4.732, 5.658], [0.544, 3.659, 11.497], [7.649, 8.38, 6.463], [3.836, 6.4, 8.431], [9.908, 4.815, 6.152], [5.872, 1.86, 6.008], [0.437, 9.087, 12.089], [5.21, 6.528, 7.58], [9.578, 6.847, 9.683], [8.345, 0.133, 12.08], [7.77, 8.082, 8.073], [4.28, 7.031, 11.395], [8.549, 5.673, 11.786], [9.162, 8.438, 5.825], [3.307, 0.58, 7.953], [8.099, 6.843, 9.004], [10.227, 7.612, 12.182], [1.338, 9.16, 13.417], [0.934, 4.253, 6.047], [4.696, 3.427, 10.425], [4.21, 3.451, 8.839], [8.011, 0.326, 9.358], [7.65, 9.16, 12.001], [0.721, 9.748, 9.089], [6.659, 8.581, 10.842], [0.987, 2.714, 5.425], [6.845, 9.69, 9.669], [1.383, 4.032, 7.576], [1.86, 5.415, 5.414], [4.829, 0.07, 7.702], [0.989, 2.926, 10.106], [7.982, 0.91, 13.421], [2.594, 0.757, 6.498], [7.766, 3.491, 6.494], [9.5, 3.205, 11.951], [0.278, 0.039, 5.618], [2.464, 6.873, 5.884], [5.225, 8.362, 11.545], [0.528, 1.597, 7.807], [9.879, 6.386, 11.21], [1.073, 1.298, 6.277], [10.413, 6.727, 19.947], [8.807, 4.344, 14.058], [9.227, 5.178, 19.119], [2.309, 8.459, 23.184], [0.838, 8.462, 21.79], [0.469, 5.145, 17.808], [8.809, 8.47, 21.583], [2.311, 1.457, 23.183], [7.067, 8.409, 19.927], [2.184, 9.657, 19.428], [7.545, -0.097, 20.003], [1.163, 10.21, 23.604], [7.272, 1.185, 17.812], [2.31, 4.955, 23.181], [10.227, 3.208, 22.068], [3.239, 2.492, 15.738], [7.564, 4.96, 23.168], [3.608, 6.708, 23.554], [4.973, 6.709, 22.078], [6.002, 1.157, 19.372], [3.607, 10.208, 23.559], [5.102, 2.966, 19.752], [2.06, 2.778, 18.181], [5.804, 3.624, 17.11], [8.81, 1.459, 21.586], [10.398, 0.698, 15.144], [0.842, 4.958, 21.785], [4.971, 10.209, 22.08], [1.689, 4.474, 19.119], [4.302, 3.709, 13.087], [5.142, 9.915, 19.991], [5.477, -0.025, 15.264], [3.555, 8.463, 21.598], [2.09, 0.013, 16.431], [0.714, 3.256, 15.286], [0.016, 3.732, 19.906], [3.626, 4.87, 18.137], [6.085, 8.46, 21.784], [4.974, 3.208, 22.078], [4.042, 2.863, 17.531], [7.788, 3.824, 19.038], [6.087, 1.457, 21.791], [2.761, 5.506, 15.224], [10.228, 6.709, 22.066], [0.694, 8.45, 19.135], [8.86, 6.712, 23.536], [6.417, 10.207, 23.602], [7.562, 8.46, 23.17], [8.813, 4.961, 21.583], [1.045, 1.673, 16.585], [1.163, 3.209, 23.604], [8.858, 10.212, 23.546], [3.559, 1.456, 21.597], [10.098, 9.924, 19.946], [3.993, 9.994, 16.386], [8.34, 8.922, 15.503], [7.565, 1.458, 23.174], [10.225, 10.212, 22.071], [3.607, 3.205, 23.554], [3.714, 8.52, 19.505], [8.927, 0.021, 18.452], [6.087, 4.96, 21.784], [6.418, 3.213, 23.599], [1.166, 6.706, 23.599], [5.209, 7.062, 19.979], [8.858, 3.211, 23.539], [2.747, 3.733, 14.28], [3.559, 4.955, 21.597], [3.745, 6.672, 16.901], [0.841, 1.46, 21.789], [6.419, 6.711, 23.597], [5.697, 6.425, 16.991], [2.431, 7.154, 18.54], [7.51, 7.327, 16.843], [4.563, 0.952, 17.884], [9.557, 2.221, 14.154], [8.541, 5.502, 17.007], [2.241, 7.448, 14.101], [9.975, 1.555, 17.753], [10.277, 5.288, 15.65], [10.222, 9.057, 17.521], [7.685, 3.102, 17.135], [7.371, 0.263, 15.269], [7.527, 8.898, 18.046], [9.941, 10.364, 12.206], [8.171, 2.163, 15.514], [3.448, 8.144, 15.501], [5.89, 5.052, 19.048], [7.714, 6.608, 19.284], [4.495, 8.58, 17.685], [0.481, 7.25, 15.16], [10.37, 9.173, 15.434]]}, "run_times": ["melt and quench of 2 cells with the learned potential PET-MAD, 64 runs (164 atoms): 2,049 to 6,253 s each on 4 vCPUs (AMD EPYC, Intel Xeon).", "r²SCAN relaxation in VASP, 128 runs (164 atoms): 1,185 to 4,456 s each on 16 vCPUs (AMD EPYC, Intel Xeon).", "HSE06 single point in VASP, 4 runs (164 atoms): 1,251 to 1,996 s each on 16 vCPUs (AMD EPYC, Intel Xeon)."]}